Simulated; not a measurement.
{"formula": "La8IrAl2", "space_group": "C2/m", "property": "plasma frequency and Fermi velocity", "method": {"name": "r²SCAN", "program": "The DFT code and BoltzTraP2 26.3.1", "known_error": "In our tests on 28 metals, its plasma frequencies missed the measured ones by 13% in the median and were mostly too high, most of all in the magnets Fe and FeSn, at 1.7 and 2.6 times the measured."}, "notes": ["BoltzTraP2 interpolated the bands from 1334 irreducible k-points. The sums over the Fermi surface are at 300 K, without spin–orbit coupling. The plasma frequency is Drude's, unscreened. All electrons are taken to have one mean free path λ, which isn't calculated. Correlations that make electrons heavier are left out."], "values": {"plasma_frequency_eV": 2.39, "rms_fermi_velocity_1e5_m_per_s": 2.76, "resistivity_times_mean_free_path_1e-16_ohm_m2": 25.2, "lowest_plasma_frequency_eV": 2.05, "highest_plasma_frequency_eV": 2.74, "resistivity_times_mean_free_path_along_best_axis_1e-16_ohm_m2": 20.2, "resistivity_times_mean_free_path_along_worst_axis_1e-16_ohm_m2": 31.2}, "structure": {"cell": {"a": 18.805, "b": 5.439, "c": 6.985, "beta": 109.63}, "sites": [["La", "4i", 0.0945, 0, 0.4116], ["La", "4i", 0.1516, 0, 0.9296], ["La", "4i", 0.2874, 0, 0.7446], ["La", "4i", 0.4923, 0, 0.2171], ["Ir", "2a", 0, 0, 0], ["Al", "4i", 0.3229, 0, 0.3074]], "relaxed_in": "r²SCAN", "starting_structure": "a calculated one from the Alexandria database"}, "ground_state": {"method": "r²SCAN", "program": "dft", "energy_above_hull_meV_per_atom": 31, "magnetic_order": "none"}, "notes_on_the_results": {"notes": ["The plasma frequency is 2.74 eV at 28° from the normal to the ab plane, 2.34 at 11° from [10−1] and 2.05 along b, with a root mean square of 2.39. On their own k-mesh, these sums have 0.88 states per eV and atom at the Fermi level.", "The resistivity times λ is 20.2 × 10⁻¹⁶ Ω m² at 31° from the normal to the ab plane, 26.8 at 13° from [10−1] and 31.2 along b, with a harmonic mean of 25.2."]}, "run_times": {"this_property": ["r²SCAN single point with band energies, 7 runs (11 atoms, 144 k-points): from 16 s (bands at 70 k-points) to 67 s (bands at 1,334 k-points) on 16 vCPUs, summing to 4.1 min.", "BoltzTraP2, band interpolation and Boltzmann transport, 4 runs (11 atoms): from 2 s (7 bands, 70 irreducible k-points) to 11 s (8 bands, 1,334 irreducible k-points) on 4 vCPUs (AMD EPYC), summing to 20 s.", "Together these used 67 vCPU-minutes."]}}